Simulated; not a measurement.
{"formula": "Cu2TiTe3", "space_group": "C2/m", "property": "point defect", "of": {"defect": "I on Te's site", "site": ["Te", "4i", 0.0859, 0, 0.8317]}, "method": {"name": "HSE06 supercell at one k-point, with the atoms held where r²SCAN left them after a search in PBEsol, and corrected for its size", "program": "VASP 6.6.1, with our DFT code for the band gap and the permittivities, our DFT code for the step to the valence-band top, and pydefect 0.10.1 for the correction", "known_error": "Twenty donors' levels were 0.13 eV from measured ones on average, but the eight deeper than 0.1 eV were 0.3 off and the worst 1.2; those tests had no host whose gap r²SCAN closes. Any check of this hybrid's levels against measurement, here or in the notes, used r²SCAN's step from the supercell's highest filled level to the valence-band top. None was repeated with the hybrid's own step, which is used here. That step is calculated in our DFT code, and is taken to be the same in VASP."}, "notes": ["The remaining notes are on the crystal's structure and ground state.", "r²SCAN puts Cu's and Ag's filled d levels too high, so such a compound's gap is typically 0.6 to 1.1 eV too narrow, and can close."], "caution": "Some of these results are doubtful; see the notes after them.", "values": {"host_band_gap_eV": 0.4, "stable_charges": [0], "further_charges_may_be_stable": true, "transition_levels": []}, "structure": {"cell": {"a": 19.987, "b": 4.003, "c": 7.179, "beta": 97.69}, "sites": [["Cu", "4i", 0.0456, 0, 0.1521], ["Cu", "4i", 0.2852, 0, 0.575], ["Ti", "4i", 0.3537, 0, 0.9393], ["Te", "4i", 0.0859, 0, 0.8317], ["Te", "4i", 0.2481, 0, 0.2117], ["Te", "4i", 0.4158, 0, 0.6369]], "relaxed_in": "r²SCAN", "starting_structure": "a measured one from the Crystallography Open Database"}, "ground_state": {"method": "r²SCAN", "program": "our DFT code", "energy_above_hull_meV_per_atom": 0, "magnetic_order": "none"}, "notes_on_the_results": {"notes": ["Charges from +1 to −1 were calculated, in a supercell of 48 atoms whose images lie 10.8 Å apart. There, at one mean-value k-point, away from Γ, VASP relaxed twelve defect structures with PBEsol, and then, with r²SCAN, the best at each charge that the defect held. A relaxation stops, often at its first step in the second functional, once it is predicted to gain under 4 meV more in the first or 8 meV in the second, and that gain is counted. One that runs out of steps may have up to 50 meV left. The size correction (after Kumagai and Oba) uses a static permittivity of 14 to 35 by axis, from our DFT code's perturbation theory with r²SCAN. That functional gives this crystal next to no gap, so the permittivity is a rough one, from a coarse k-mesh that avoids the points of high symmetry. Of three sites it is on the one that is lowest at a charge of +1, by 0.05 and 0.35 eV in PBEsol. Its other charges were started only there, and on another site its levels may differ.", "VASP then ran HSE06 on two of the defect's structures and on the perfect cell, with the atoms held. Those are the states that were stable in r²SCAN or might become so, and the hybrid hasn't tested any other charge. The valence-band top is the perfect cell's highest level, moved by HSE06's own step from its k-point to the true top, and the gap of 0.4 eV is HSE06's by our DFT code. Spin–orbit coupling is left out, and may narrow that gap by up to a few tenths of an eV. The step from the perfect cell's highest filled level to the valence-band top is 0.26 eV, by two HSE06 runs in our DFT code on r²SCAN's structures: the perfect supercell at its one k-point, and the crystal's own cell on a k-mesh. Having only one k-point shifts that level, usually downwards through the exact exchange, and counting the step from it cancels that error.", "The defect is neutral at every Fermi level, with no level found in the gap. No positive state was found to be stable in the gap (though the crossing (+1/0) lies only 0.04 eV inside the valence band). No negative state was found to be stable in the gap.", "Counting from the valence-band top, the study from r²SCAN's energies, in the same gap, has (+1/0) at 0.28 eV.", "At a charge of 0, with one unpaired electron and 81% of the atoms' spin on one Ti, it has 2 Cu at 2.60 to 2.76 Å and 2 Ti at 2.90 to 2.95 Å, where Te had 2 Cu at 2.54 to 2.65 Å and 2 Ti at 2.76 Å.", "At a charge of −1 the extra electrons spread widely from each of the search's usual starting structures that settled in PBEsol, whose conduction band lies too low. A DX centre isn't ruled out.", "In our runs such a defect very seldom keeps an odd electron at every Fermi level, so another stable charge and its level may well have been missed. Only the nearest neighbours are listed, so longer bonds may be left out.", "The remaining notes are on the crystal's structure and ground state.", "Spin–orbit coupling takes the ground state's density of states at the Fermi level from 0.03 to 0.06 per eV per atom."]}, "run_times": {"this_property": ["Our DFT code, r²SCAN single point (12 atoms, 36 k-points): 7 s on 4 vCPUs (Intel Xeon 6975P-C).", "Our DFT code, HSE06 single point with band energies, 4 runs (12 atoms, 64 k-points): from 3.5 min (bands at 11 k-points) to 7.4 min (bands at 9 k-points) on 16 vCPUs, summing to 22 min.", "Our DFT code, HSE06 single point (12 atoms, 64 k-points): 2.6 min on 16 vCPUs (AMD EPYC).", "Our DFT code, r²SCAN single point with band energies (12 atoms, 80 k-points, bands at 4 k-points): 19 s on 4 vCPUs (AMD EPYC).", "Our DFT code, r²SCAN DFPT permittivity and Born charges with their ground state (12 atoms, 36 k-points): 3.2 min on 16 vCPUs (AMD EPYC).", "Our DFT code, r²SCAN DFPT Γ-point phonons with their ground state (12 atoms, 36 k-points): 15 min on 16 vCPUs (AMD EPYC).", "pydefect, finite-size charge corrections, 12 runs: 2 to 5 s each on 4 vCPUs (AMD EPYC), summing to 35 s.", "Our DFT code, HSE06 single point of the perfect supercell for the step to the valence-band top (48 atoms, 1 k-point): 15 s on 16 vCPUs (Intel Xeon).", "Our DFT code, HSE06 single point with band edges for the step to the valence-band top (12 atoms, 84 k-points): 23 s on 16 vCPUs (Intel Xeon).", "Its runs, timed or not, include those on the perfect crystal, and the semilocal search for the defect's structures."]}}